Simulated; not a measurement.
{"formula": "AgHg2GaS4", "space_group": "I-42m", "property": "second-order optical susceptibility", "method": {"name": "r²SCAN perturbation theory to third order, for the electrons at low frequency with the ions held", "program": "The DFT code, with our own scripts for the figures over directions", "known_error": "The error of these figures isn't known, since our tests against measurement counted no such run."}, "notes": ["The response has local fields but no excitons, and keeps r²SCAN's own gap, which is about 0.5 eV on its k-mesh, though a mesh can miss the band edges.", "A direction in square brackets is a lattice vector's.", "The values leave out spin–orbit coupling.", "The remaining notes are on the crystal's structure and ground state.", "r²SCAN puts Cu's and Ag's filled d levels too high, so such a compound's gap is typically 0.6 to 1.1 eV too narrow, and can close."], "caution": "Some of these results are doubtful; see the notes after them.", "values": {"powder_d_pm_per_V": null, "largest_d_with_pump_and_harmonic_polarised_alike_pm_per_V": null}, "structure": {"cell": {"a": 5.841, "c": 11.124}, "sites": [["Ag", "2a", 0, 0, 0], ["Hg", "4d", 0, 0.5, 0.25], ["Ga", "2b", 0, 0, 0.5], ["S", "8i", 0.2304, 0.2304, 0.3856]], "relaxed_in": "r²SCAN", "starting_structure": "a calculated one, made by putting other elements into a structure from the Materials Project or the Crystallography Open Database and relaxing it with the learned potential PET-OMat"}, "ground_state": {"method": "r²SCAN", "program": "dft", "energy_above_hull_meV_per_atom": 18, "magnetic_order": "none"}, "notes_on_the_results": {"notes": ["This run failed a check, so its figures are only in these notes, as calculated, and aren't given as values. In r²SCAN the least direct gap is only 0.53 eV, which is too small for us to rely on a response of third order.", "d = χ⁽²⁾/2 in pm/V, with x, y and z along a, b and c: d₁₄ = −53.1, and symmetry gives the rest.", "Kurtz and Perry's root mean square over orientations, as for a powder, is 44.9 pm/V. With the pump and its harmonic polarised alike, d reaches 61.4 pm/V, along [221].", "The electrons' refractive index at low frequency is 2.825 for light polarised across c and 2.824 along it. Miller's ratio, the powder's d over the cube of the mean susceptibility of 6.98, is 0.132 pm/V. The run bounds its own numerical error at 0.01 pm/V in an entry of d."]}, "run_times": {"this_property": ["r²SCAN DFPT Raman tensors and χ⁽²⁾ with their ground state (8 atoms, 4×4×4 k-mesh, 7×7×7 k-mesh for the density and further k-points of its own for the field's response): 8.3 min on 16 vCPUs (AMD EPYC)."]}}